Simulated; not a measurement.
{"material": "amorphous Nb₄₉Ta₃₁Zr₂₀ oxide", "family": "optical oxide films and glasses", "design": {"base": "Nb", "second": "Ta", "second_percent": 31, "third": "Zr", "third_percent": 20, "fourth": null, "fourth_percent": 0}, "nominal_atomic_percent": {"Nb": 14.41, "O": 70.59, "Ta": 9.12, "Zr": 5.88}, "method": "One cell of this glass, which learned potentials quenched from the melt and DFT then relaxed. One cell's values scatter about the glass's. Springs kept the hot anions from pairing. So fast a quench leaves more disorder than a real glass has, and the composition may really crystallise or unmix. VASP then calculated the cells in r²SCAN+rVV10 at one k-point, without spin. A cell counts as relaxed if no force is over 0.15 eV/Å. A learned potential proposes how the ions follow a strain or a field, and directions in which it slides are pinned. That can leave one cell's modulus a fifth too high. The moduli are Voigt's averages, an upper bound. Neighbours are counted within 1.32 times the cation's usual distance to its three nearest anions, and their means are over the cations. The mean bond length averages each kind of bond's median. The formation energy is from the elements' crystals and molecules, whose runs had their own cutoff and k-meshes, with no correction. The electrons' responses are plain r²SCAN's. The spectrum is of independent electrons on a finer mesh, with the empty bands raised by HSE06's shift. Tauc's line is fitted where α is 30,000 to 200,000 per cm, and no gap is given where it ends well below the cells' lowest transitions. The index is at 633 nm, from ε∞ in a finite field, with that spectrum's dispersion.", "check_against_measurements": {"summary": "Against measurements on dense films and bulk glasses of oxides and oxynitrides, this method's mean error, and its root-mean-square error in a change, were: density 1% low and 5% (45 cases); Young's modulus 18% low and 21% (29 cases); index 1% high and 3% (34 cases); dielectric constant κ 3% low and 37% (76 cases); Tauc gap 13% low and 23% (31 cases, and 1 with no value). Over amorphous materials of all sorts, they were 1% high and 2% for 50 bond lengths, and 1% high and 13% for 53 coordination numbers. No formation energy or thermal conductivity was compared.", "properties": {"density": {"bar": "met", "least_change_taken_as_resolved": "12%"}, "Young's modulus": {"bar": "missed, with an error in a change of 21% (23% among films), against a bar of 11% and 64% for predicting no change", "least_change_taken_as_resolved": "26%"}, "refractive index": {"bar": "missed, with an error in a change of 4.1% among films, against a bar of 3.5% and 19% for predicting no change", "least_change_taken_as_resolved": "7%"}, "dielectric constant κ": {"bar": "missed, with an error in a change of 37% (45% among films), against a bar of 15% and 90% for predicting no change", "least_change_taken_as_resolved": "57%"}, "Tauc gap": {"bar": "missed, with an error in a change of 23%, against a bar of 9% and 39% for predicting no change", "least_change_taken_as_resolved": "26%"}, "mean bond length": {"bar": "missed, with an error in a change of 2.7% among films, against a bar of 2% and 22% for predicting no change", "least_change_taken_as_resolved": "4%"}, "mean coordination number": {"bar": "missed, with an error in a change of 13% (15% among films), against a bar of 10% and 69% for predicting no change", "least_change_taken_as_resolved": "17%"}}}, "atoms_in_the_cell": {"Nb": 14, "O": 72, "Ta": 10, "Zr": 6}, "density_g_per_cm3": 6.009, "youngs_modulus_gpa": 101.874, "mean_coordination": 5.9, "mean_bond_length_angstrom": 1.997, "formation_energy_ev_per_atom": -3.057, "bulk_modulus_gpa": 91.091, "shear_modulus_gpa": 38.777, "failures": [], "structure_from_the_learned_potential": {"cubic_cell_side_angstrom": 11.061, "positions_angstrom": {"Nb": [[0.3, 9.372, 10.961], [9.839, 0.056, 8.209], [3.585, 4.872, 7.486], [2.602, 6.645, 1.464], [3.859, 1.444, 9.347], [5.869, 8.905, 1.676], [6.435, 3.556, 7.576], [4.56, 6.589, 4.428], [9.993, 6.246, 2.445], [2.756, 2.36, 4.959], [6.582, 4.032, 11.058], [3.639, 3.702, 2.171], [4.972, 7.011, 10.386], [10.469, 2.422, 5.737]], "O": [[0.835, 6.222, 1.959], [7.328, 9.665, 2.729], [7.754, 5.374, 0.081], [4.358, 9.957, 1.763], [6.613, 7.719, 0.37], [0.614, 10.818, 7.533], [7.778, 2.78, 0.986], [8.014, 8.851, 9.612], [2.01, 10.57, 3.058], [10.686, 1.728, 9.061], [5.78, 1.086, 2.529], [2.703, 4.683, 0.926], [6.597, 9.522, 7.253], [9.967, 0.842, 3.779], [9.354, 1.258, 6.651], [5.566, 2.072, 10.851], [10.198, 10.428, 10.001], [3.502, 5.856, 5.814], [2.791, 3.469, 6.427], [5.647, 5.225, 7.168], [10.601, 9.54, 2.136], [10.879, 7.583, 3.938], [2.911, 9.129, 7.227], [5.446, 0.576, 8.698], [10.106, 3.393, 4.223], [8.058, 0.412, 8.879], [1.975, 5.482, 8.236], [5.08, 5.152, 10.496], [3.218, 1.86, 1.694], [10.39, 7.825, 10.545], [2.934, 0.846, 7.873], [5.745, 7.989, 3.399], [4.114, 6.747, 8.35], [6.492, 10.449, 0.137], [2.897, 6.935, 10.548], [6.098, 5.61, 4.659], [4.52, 2.826, 4.113], [9.203, 6.191, 8.914], [2.102, 3.326, 3.546], [2.771, 7.734, 3.471], [5.027, 8.033, 5.692], [8.604, 6.035, 3.804], [5.408, 3.906, 1.666], [0.528, 7.436, 7.507], [1.168, 0.049, 0.541], [8.549, 0.595, 1.683], [6.397, 11.012, 4.871], [6.678, 6.69, 9.187], [1.722, 8.526, 1.323], [1.637, 9.176, 9.721], [5.19, 8.756, 9.346], [9.769, 6.241, 6.186], [7.653, 2.521, 3.822], [4.465, 7.452, 1.214], [7.176, 3.423, 9.256], [6.084, 2.224, 6.311], [4.511, 3.349, 8.371], [1.064, 1.484, 5.543], [8.891, 9.327, 4.659], [9.695, 4.554, 1.922], [1.009, 9.436, 5.235], [3.599, 0.134, 10.612], [8.999, 7.234, 1.307], [3.363, 0.538, 5.254], [2.34, 2.526, 10.037], [10.84, 2.382, 0.981], [3.706, 5.592, 2.952], [7.983, 4.12, 6.503], [9.532, 9.5, 7.27], [0.036, 4.419, 9.773], [7.474, 7.405, 6.17], [10.878, 3.787, 6.911]], "Ta": [[8.454, 7.178, 10.337], [1.273, 8.828, 3.312], [2.806, 0.081, 1.377], [9.204, 10.404, 3.022], [8.011, 5.73, 5.496], [2.158, 10.682, 6.536], [6.139, 1.754, 4.416], [6.66, 10.224, 9.051], [6.69, 1.105, 0.962], [0.479, 2.72, 10.329]], "Zr": [[6.78, 9.107, 4.902], [10.398, 8.261, 5.96], [5.866, 7.623, 7.597], [10.824, 5.483, 8.018], [2.254, 7.723, 8.55], [9.423, 2.554, 2.422]]}}, "structure_relaxed_by_dft": {"cubic_cell_side_angstrom": 10.994, "positions_angstrom": {"Nb": [[0.326, 9.353, 10.858], [9.714, 10.974, 8.177], [3.583, 4.794, 7.448], [2.687, 6.605, 1.485], [3.843, 1.418, 9.328], [5.894, 8.85, 1.715], [6.428, 3.457, 7.522], [4.706, 6.406, 4.384], [9.931, 6.478, 2.463], [2.554, 2.361, 4.94], [6.502, 4.023, 10.964], [3.512, 3.575, 2.173], [4.995, 6.968, 10.312], [10.19, 2.429, 5.656]], "O": [[0.843, 6.869, 1.925], [7.406, 9.62, 2.74], [7.705, 5.352, 0.142], [4.38, 9.859, 1.839], [6.585, 7.674, 0.354], [0.438, 10.382, 7.184], [7.644, 2.845, 1.077], [7.967, 8.788, 9.556], [1.906, 10.606, 3.078], [10.825, 1.512, 8.882], [5.642, 1.016, 2.453], [2.479, 4.733, 1.033], [6.609, 9.369, 7.176], [9.926, 1.139, 3.734], [9.208, 1.22, 6.616], [5.554, 2.035, 10.711], [10.039, 10.362, 9.972], [3.549, 5.734, 5.763], [2.681, 3.414, 6.439], [5.612, 5.112, 7.148], [10.539, 9.549, 2.119], [10.805, 7.648, 4.018], [3.041, 9.053, 7.198], [5.335, 0.493, 8.53], [9.514, 3.735, 4.407], [7.954, 0.438, 8.821], [1.991, 5.448, 8.24], [4.977, 5.097, 10.405], [3.112, 1.785, 1.709], [10.416, 7.783, 10.434], [2.722, 0.778, 7.945], [5.878, 7.83, 3.367], [4.14, 6.657, 8.302], [6.448, 10.363, 0.118], [2.898, 6.969, 10.504], [6.181, 5.393, 4.618], [4.346, 2.777, 4.027], [9.215, 6.092, 8.879], [1.924, 3.381, 3.542], [2.855, 7.714, 3.337], [5.09, 7.885, 5.624], [8.481, 6.329, 3.698], [5.234, 3.817, 1.578], [0.579, 7.405, 7.536], [1.108, 0.277, 0.375], [8.495, 0.664, 1.653], [6.162, 10.779, 4.826], [6.683, 6.583, 9.152], [1.935, 8.933, 1.207], [1.613, 9.236, 9.562], [5.163, 8.662, 9.252], [9.895, 6.191, 6.116], [7.467, 2.305, 3.818], [4.486, 7.387, 1.218], [7.162, 3.405, 9.228], [5.968, 2.163, 6.245], [4.478, 3.252, 8.324], [0.901, 1.52, 5.492], [8.971, 9.514, 4.697], [9.876, 4.728, 2.021], [1.264, 9.297, 5.127], [3.64, 0.093, 10.586], [8.931, 7.356, 1.241], [3.319, 0.579, 5.269], [2.399, 2.528, 10.083], [10.615, 2.427, 0.978], [3.746, 5.524, 2.926], [7.967, 4.049, 6.56], [9.275, 9.334, 7.328], [0.061, 4.161, 9.666], [7.521, 7.162, 6.124], [10.77, 3.684, 6.861]], "Ta": [[8.428, 7.125, 10.262], [1.297, 8.75, 3.213], [2.692, 10.929, 1.345], [9.209, 10.505, 3.026], [8.274, 5.567, 5.39], [2.212, 10.563, 6.53], [5.916, 1.603, 4.388], [6.581, 10.122, 8.955], [6.644, 1.079, 0.95], [0.512, 2.485, 10.3]], "Zr": [[6.885, 8.971, 4.888], [10.551, 8.427, 6.069], [5.911, 7.448, 7.488], [10.83, 5.374, 8.002], [2.308, 7.683, 8.542], [9.267, 2.757, 2.428]]}}, "run_times": ["melt and quench on the learned potential PET-MAD-S 1.6 (with VASP's single points, to correct its pressure), 6 runs (102 atoms): 4,000 to 9,154 s each on 4 vCPUs (AMD EPYC, Intel Xeon).", "r²SCAN+rVV10 relaxation in VASP, 6 runs (102 atoms): 447 to 1,849 s each on 16 vCPUs (AMD EPYC, Intel Xeon).", "r²SCAN response to a field in VASP, 4 runs (102 atoms): 3,177 to 4,933 s each on 16 vCPUs (AMD EPYC, Intel Xeon).", "r²SCAN response to a field in VASP (again, by damped steps, as the Born charges had missed their sum rule), 2 runs (102 atoms): 4,996 to 6,195 s each on 16 vCPUs (AMD EPYC, Intel Xeon).", "r²SCAN+rVV10 force constants in VASP, 4 runs (102 atoms): 819 to 1,054 s each on 16 vCPUs (AMD EPYC).", "r²SCAN+rVV10 elastic constants in VASP, 6 runs (102 atoms): 1,000 to 3,512 s each on 16 vCPUs (AMD EPYC, Intel Xeon).", "HSE06 levels in VASP, 4 runs (102 atoms): 278 to 356 s each on 16 vCPUs (AMD EPYC, Intel Xeon).", "r²SCAN optical spectrum in VASP, 4 runs (102 atoms): 641 to 1,116 s each on 16 vCPUs (AMD EPYC, Intel Xeon)."]}